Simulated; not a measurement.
{"formula": "GaGeS3", "space_group": "C2/m", "property": "band gap under pressure", "method": {"name": "r²SCAN+rVV10, from cells of slightly less and more volume with the shape and atoms relaxed, at 0 K", "program": "dft", "known_error": "In our tests of r²SCAN on nine mostly stiff crystals without moments, the gap's dE/d ln V was on average 1.0 eV from the measured one and its dE/dP 7 meV per GPa, though a soft crystal's error per GPa can be many times that."}, "notes": ["Its molecules, chains or layers are only weakly bound to one another, so the modulus, and any slope per GPa, is rough.", "The remaining notes are on the crystal's structure and ground state.", "The gap in r²SCAN+rVV10 is typically 20 to 30% too narrow, by our tests."], "caution": "Some of these results are doubtful; see the notes after them.", "values": {"gap_slope_with_pressure_meV_per_GPa": 4.5, "gap_slope_with_log_volume_eV": -0.09, "least_direct_gap_slope_with_log_volume_eV": 0.02, "hydrostatic_bulk_modulus_GPa": 20.0}, "structure": {"cell": {"a": 13.516, "b": 3.467, "c": 9.367, "beta": 98.16}, "sites": [["Ga", "4i", 0.0811, 0, 0.4607], ["Ge", "4i", 0.4115, 0, 0.2037], ["S", "4i", 0.1338, 0, 0.9404], ["S", "4i", 0.3232, 0, 0.3893], ["S", "4i", 0.4231, 0, 0.7263]], "relaxed_in": "r²SCAN+rVV10", "starting_structure": "a calculated one from the Alexandria database"}, "ground_state": {"method": "r²SCAN+rVV10", "program": "dft", "energy_above_hull_meV_per_atom": 103, "band_gap_eV": 1.66, "magnetic_order": "none"}, "notes_on_the_results": {"notes": ["With 2% less and more volume (steps of 0.02 in ln V), and the shape and atoms relaxed, the pressure changes by +0.45 and −0.35 GPa, which is a bulk modulus of 20.0 GPa. Each 1% of volume changes a by 0.44%, b by 0.06% and c by 0.49%, and the angles too.", "The r²SCAN+rVV10 gap changes by +4 meV when squeezed and by 0 meV when stretched, so dE/d ln V is −0.09 eV and dE/dP is 4.5 meV per GPa. The two sides differ, so that slope is rough.", "The least direct gap changes by 0 meV when squeezed and by +1 meV when stretched, so its dE/d ln V is 0.02 eV and its dE/dP is −0.8 meV per GPa.", "A slope of under 1 eV in the volume is within the method's error, so even its sign is unsure."]}, "run_times": {"this_property": ["r²SCAN+rVV10 relaxation in a fixed cell, 9 runs (10 atoms, 180 k-points): from 7 s (1 step) to 31 s (5 steps) on 16 vCPUs (Intel Xeon), summing to 2.9 min.", "r²SCAN+rVV10 single point with band energies, 2 runs (10 atoms, 60 k-points, bands at 59 k-points): 5 to 12 s each on 16 vCPUs (Intel Xeon).", "r²SCAN+rVV10 single point with band energies (10 atoms, 60 k-points, bands at 37 k-points): 23 s on 4 vCPUs (Intel Xeon).", "Together these used 52 vCPU-minutes."]}}